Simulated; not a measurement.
{"formula": "CsKWF6", "space_group": "P-31c", "property": "orbital make-up of the electronic states", "method": {"name": "r²SCAN+U (U = 3 eV on W), with Löwdin's projections of the states", "program": "our DFT code", "known_error": "In our tests on eleven compounds of Cr to Ni, VASP's U, which acts on other orbitals than our DFT code's, gave the d states 1 to 9 points more of the valence edge, in one made the lowest empty state another band's, and moved the d states' centre up by up to 0.4 eV and the anion's p down by up to 0.6 in the five where those were compared, while another choice of orbitals often changes a share by 10 to 60% of itself."}, "notes": ["Our DFT code projects the states on free atoms' orbitals, made orthogonal by Löwdin's method, and our own script averages over energy, so counts and shares are approximate.", "A shell's centre is the mean energy of the middle 80% of its filled states, over all its element's atoms, and its marks are the means around their 10% and 90% points. Its count includes its share of the bonds, so a formally empty shell has one too.", "What a shell has below the lowest energy that is counted, as in the 2s bands of N, O and F, is left out, so its count can be short.", "Energies are from the valence-band top, and states are counted down to −12 eV, or −17 for Cs 5p and K 3p. A shell may have gaps between its marks, so its centre is a mean and needn't be a level. Weight in a distant band can pull a mark far out, and the centre too.", "The U lowers the filled states of the shell that it acts on and raises the empty ones, so these figures depend on its size.", "The shares of the highest filled and the lowest empty state are means over any states that are degenerate with them. Those within 0.3 eV can differ, since a flatter band nearby can outweigh that state.", "The rest of the states lies in shells that aren't named, such as most elements' outer s, or in no orbital, as between the atoms. Most metals' empty p shells aren't projected on, so their neighbours' counts and shares take in part of that weight.", "The empty d shell of Cs isn't projected on, so the other atoms' shares take in part of that weight.", "These states are calculated without spin–orbit coupling, which would split Cs 5p and W 5d.", "The remaining notes are on the crystal's structure and ground state.", "The gap in r²SCAN+U may be too narrow, but a U on Mo or W can also open a gap in a crystal that is really a metal.", "The magnetic orders were compared without spin–orbit coupling, which is strong on W, and can change which is lowest.", "r²SCAN+U can choose the wrong magnetic order, or give one to a crystal that really has none."], "caution": "The crystal's structure or ground state is in some doubt; see the notes after the results.", "structure": {"cell": {"a": 6.354, "c": 11.736}, "sites": [["Cs", "2b", 0, 0, 0], ["K", "2c", "1/3", "2/3", 0.25], ["W", "2d", "2/3", "1/3", 0.25], ["F", "12i", 0.0767, 0.4152, 0.6519]], "relaxed_in": "r²SCAN+U (U = 3 eV on W)", "starting_structure": "a calculated one from the Alexandria database"}, "values": {"filled_shells": {"Cs 5p": {"electrons_per_atom": 6.0, "centre_eV": -7.6, "lower_mark_eV": -7.8, "upper_mark_eV": -6.2}, "K 3p": {"electrons_per_atom": 6.0, "centre_eV": -12.86, "lower_mark_eV": -12.9, "upper_mark_eV": -12.8}, "W 5d": {"electrons_per_atom": 3.3, "centre_eV": -3.97, "lower_mark_eV": -6.6, "upper_mark_eV": 0.0}, "F 2p": {"electrons_per_atom": 5.6, "centre_eV": -4.87, "lower_mark_eV": -6.4, "upper_mark_eV": -4.0}}, "shares_within_0.3_eV_of_the_valence_band_top_percent": {"W 5d": 63, "F 2p": 35, "the rest": 3}, "shares_within_0.3_eV_of_the_conduction_band_bottom_percent": {"W 5d": 78, "F 2p": 18, "the rest": 4}, "shares_of_the_highest_filled_state_percent": {"W 5d": 62, "F 2p": 35, "the rest": 2}, "shares_of_the_lowest_empty_state_percent": {"W 5d": 76, "F 2p": 17, "the rest": 7}, "other_spins_edge_below_the_valence_band_top_eV": 3.78, "other_spins_edge_above_the_conduction_band_bottom_eV": 0.95, "top_and_bottom_have_opposite_spins": false}, "ground_state": {"method": "r²SCAN+U", "program": "our DFT code", "energy_above_hull_meV_per_atom": 36, "magnetic_order": "ferromagnetic", "kind_of_order_is_decided_in_this_method": false}, "notes_on_the_results": {"notes": ["The highest energy at which Cs 5p holds most of the states is −7.56 eV, and the next band begins 0.80 eV above that. The highest energy at which K 3p holds most of the states is −12.81 eV, and the next band begins 5.00 eV above that.", "The remaining notes are on the crystal's structure and ground state.", "The lowest calculated mixture of competing phases rests on the fitted energy of W, with which that metal's compounds are usually off by 0.1 eV for each of its atoms, and seldom by over 0.3. Alloys and other metal-rich compounds of W are left out in r²SCAN+U, and one of them might lower the mixture.", "The magnetic order is undecided, since the lowest states are too close to rank with confidence.", "The gap depends on the order: in r²SCAN+U and on the same k-points, another state, with opposed spins and no net moment, has a gap that is 0.05 eV wider.", "The electrons with a U may settle in several states, and this is the lowest that a search found in this cell."]}, "run_times": {"this_property": ["Our DFT code, r²SCAN+U single point with density of states (18 atoms, 75 k-points, 500-point k-mesh for the density of states, spin-polarised): 22 s on 16 vCPUs (AMD EPYC)."]}}